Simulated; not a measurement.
{"formula": "Ti2PtZn", "space_group": "I4/mmm", "property": "relaxed structure and formation energy", "method": {"name": "r²SCAN", "program": "our DFT code", "known_error": "On alloys and other crystals with few anions or none in our tests, it missed measured formation enthalpies by 0.05 eV per atom and volumes by 1.5% on average. Its competing phases and elements may have used any of our builds. Put on one zero, their energies agreed within 0.13 meV per atom in nine of ten, but about one magnetic run in fifty ended in another state."}, "notes": ["A learned potential took the relaxation's first steps, and DFT finished it. No distortion of lower symmetry was looked for, except any that an order of spins or orbitals brings, so the crystal may be unstable against one.", "The values with spin–orbit coupling rest on a further run, with no atom moved and the spins started along c. All the others leave it out.", "The hull is built from a list of measured and predicted phases of these elements, in the same method. Most of those were relaxed by a learned potential and then loosely by DFT, which in a few left the potential's cell as it was.", "In our tests the cohesive energies of 22 transition metals missed by 0.4 eV per atom on average, and a compound carries its elements' errors in proportion.", "The states at the Fermi level are averaged over about 0.1 eV.", "The formation energy is relative to ω-Ti (lower in r²SCAN than its usual form), fcc Pt and hcp Zn.", "Our list of phases has no other structure of this formula, so none was compared.", "r²SCAN can give a metal moments that are too large, or that the real one lacks, and can choose the wrong order."], "values": {"formation_energy_eV_per_atom": -0.611, "energy_above_hull_meV_per_atom": 64, "cohesive_energy_eV_per_atom": 4.74, "band_gap_eV": 0.0, "states_at_fermi_level_per_eV_per_atom": 0.71, "unenhanced_sommerfeld_coefficient_mJ_per_K2_per_mol_of_atoms": 1.68, "density_g_per_cm3": 9.62, "volume_Å3_per_atom": 15.37, "magnetic_order": "antiferromagnetic", "kind_of_order_is_decided_in_this_method": true, "net_moment_μB_per_formula_unit": 0.0, "formation_energy_with_spin_orbit_eV_per_atom": -0.61, "band_gap_with_spin_orbit_eV": 0.0, "states_at_fermi_level_with_spin_orbit_per_eV_per_atom": 0.69, "dimensions_of_bonding": 3, "is_polar": false, "nearest_neighbours_Å": {"Ti–Pt": 2.79, "Ti–Zn": 2.79}, "neighbours": {"Ti": "4 Pt at 2.79 Å, 4 Zn at 2.79 Å and 4 Ti at 2.79 Å [cuboctahedron]", "Pt": "8 Ti at 2.79 Å and 4 Zn at 2.79 Å [cuboctahedron]", "Zn": "8 Ti at 2.79 Å and 4 Pt at 2.79 Å [cuboctahedron]"}, "shortest_distances_of_other_pairs_Å": {"Pt–Pt": 3.95, "Zn–Zn": 3.95}, "lowest_mixture_of_other_formulas": [{"formula": "TiPtZn", "space_group": "Cmcm", "share_of_atoms": 0.45, "formation_energy_eV_per_atom": -0.786, "structure_is_by_analogy": true}, {"formula": "Ti3Pt", "space_group": "Pm-3n", "share_of_atoms": 0.4, "formation_energy_eV_per_atom": -0.694, "structure_is_from": "the Materials Project"}, {"formula": "TiZn2", "space_group": "P6_3/mmc", "share_of_atoms": 0.15, "formation_energy_eV_per_atom": -0.29, "structure_is_from": "the Materials Project"}], "energy_above_that_mixture_meV_per_atom": 64}, "structure": {"cell": {"a": 3.949, "c": 7.887}, "sites": [["Ti", "4d", 0, 0.5, 0.25], ["Pt", "2a", 0, 0, 0], ["Zn", "2b", 0, 0, 0.5]], "relaxed_in": "r²SCAN", "before_relaxation": {"source": "a calculated one from the Open Quantum Materials Database", "space_group": "I4/mmm", "cell": {"a": 3.902, "c": 8.066}, "sites": [["Ti", "4d", 0, 0.5, 0.25], ["Pt", "2a", 0, 0, 0], ["Zn", "2b", 0, 0, 0.5]]}}, "repeats": [{"of": "relaxation and ground state", "report": ["VASP relaxed Ti₂PtZn again in r²SCAN, from our DFT code's structure but with its own starting spins, with VASP's own PAW files and energies of the elements. Our DFT code's values are in brackets.", "It has space group I4/mmm, with a = 3.947 Å (3.949 Å), c = 7.903 Å (7.887 Å).", "Formation energy: −0.616 eV per atom (−0.611).", "Volume: 15.39 Å³ per atom (15.37).", "Gap: 0.00 eV (0.00).", "Net moment: 0.00 μB per formula unit (0.00).", "Largest site moment: 0.67 μB (0.67).", "Magnetism: antiferromagnetic, with no net moment. Spins are parallel out to 2.79 Å, and opposed in 1/3 of the Ti–Ti pairs at 3.95 Å and in all at 4.84 Å. The spins form alternating (001) layers, 4.0 Å apart. The moments within atomic spheres, whose radii are about 0.4 of each atom's shortest bond and so grow with it, are Ti ±0.67 μB.", "This is the lowest state found from nine collinear starts. On the structure relaxed from parallel spins, rougher runs with fewer k-points give the states these energies in meV per Ti, by the share of Ti–Ti pairs that are opposed: this order (none at 2.79 Å and 1/3 at 3.95 Å), −11.1; parallel, 0; half at 2.79 Å and half at 3.95 Å (0.5 μB on Ti), +16.4; half at 2.79 Å and 2/3 at 3.95 Å (0.5 μB on Ti), +27. With the full k-points, and relaxed only where that promised a gain, this state lies 13.4 meV per Ti below parallel spins. Relaxing this order promised next to no gain, so its structure is the one to which the parallel start relaxed. The list leaves out further states, from +31 up."], "run_times": {"this_calculation": ["The learned potential PET-OMat, finite-difference Hessian to precondition DFT's relaxation, 3 runs (4 atoms): 8 to 12 s each on 4 vCPUs (Intel Xeon), summing to 30 s."]}}], "run_times": {"relaxation_and_ground_state": ["The learned potential PET-MAD, first guess at the structure, which DFT may not use (4 atoms): 17 s on 4 vCPUs (AMD EPYC).", "Our DFT code, r²SCAN single point, 8 runs: from 4 s (4 atoms, 600 k-points, light settings) to 25 s (8 atoms, 300 k-points, spin-polarised, light settings) on 4 vCPUs (AMD EPYC), summing to 2.0 min.", "Our DFT code, r²SCAN single point (8 atoms, 1,728 k-points, spin-polarised): 14 s on 16 vCPUs (AMD EPYC).", "Our DFT code, r²SCAN relaxation (4 atoms, 600 k-points, spin-polarised, 5 steps): 11 s on 4 vCPUs (AMD EPYC).", "Our DFT code, r²SCAN relaxation (4 atoms, 3,456 k-points, spin-polarised, 5 steps): 26 s on 16 vCPUs (Intel Xeon).", "Our DFT code, r²SCAN single point, 2 runs (spin-polarised, light settings): 30 s (4 atoms, 600 k-points) and 39 s (8 atoms, 300 k-points) on 4 vCPUs (AMD EPYC).", "Our DFT code, r²SCAN single point with band energies (8 atoms, 1,728 k-points, bands at 186 k-points, spin-polarised): 28 s on 16 vCPUs (Intel Xeon).", "Our DFT code, r²SCAN single point with density of states (8 atoms, 144 k-points, 1,152-point k-mesh for the density of states, spin-polarised): 7 s on 16 vCPUs (AMD EPYC).", "Our DFT code, r²SCAN+SOC single point with density of states (8 atoms, 144 k-points, 1,152-point k-mesh for the density of states): 41 s on 16 vCPUs (Intel Xeon).", "Together these used 45 vCPU-minutes."]}}